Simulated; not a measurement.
{"formula": "Y6Rh5Zn", "space_group": "Immm", "property": "optical response and colour of a metal", "method": {"name": "r²SCAN", "program": "dft", "known_error": "In our tests on 21 metals, its reflectance near 633 nm missed the measured one by 4 percentage points in the median, but by 19 to 28 in copper, TiN and AuAl₂, and in an earlier test by 38 in VN."}, "notes": ["The spectrum is that of independent particles, without local fields or spin–orbit coupling. The free electrons' damping isn't calculated, but taken as 0.1 eV. The transitions between bands are smeared by 0.1 eV, and their lifetimes, which would smooth peaks and dips, are left out.", "A reflectance is a flat surface's at normal incidence, and the colour is that of its mirror reflection in daylight. They and ε are means over polarisations. The film is free-standing and has that mean ε, and the sunlight is AM1.5G. The sphere is far smaller than the wavelength, and a value for a range is a mean over photon energy.", "The lowest plasmon is taken as the first energy at which ε₁ rises through zero with an ε₂ under 2, or under 5 if that zero is sharp. The strongest peak of energy loss can lie far higher. Over 8 eV ε₁ often grazes zero, so the plasmon can be many eV wide, and another zero could have counted. Its energy hasn't been tested against measurement."], "values": {"unscreened_plasma_energy_of_free_electrons_eV": 4.41, "least_unscreened_plasma_energy_over_polarisations_eV": 4.32, "polarisation_of_plasmon_and_onset": "none, as they are those of the mean ε", "lowest_plasmon_eV": 11.37, "interband_onset_eV": null, "reflectance_percent": {"450 nm": 38, "550 nm": 39, "633 nm": 56, "650 nm": 59}, "permittivity_at_633_nm": {"ε1": -5.4, "ε2": 9.0}, "interband_ε2": {"0.5 eV": 81, "0.75 eV": 47, "1 eV": 29, "1.25 eV": 21, "1.5 eV": 14, "2 eV": 8.3, "3 eV": 9.2, "5 eV": 8.7}, "plasmonic_quality_−ε1/ε2_at_633_nm": 0.6, "colour_CIELAB": {"L*": 71, "a*": 11, "b*": 6, "C*": 13}, "sunlight_absorbed_by_an_opaque_piece_percent": 39, "daylight_through_a_10_nm_film_percent": 46, "width_of_hyperbolic_range_eV": 0.0, "absorption_of_a_small_sphere_in_water_um2_per_um3": {"400 to 700 nm": 24, "700 to 1350 nm": 6.1}, "mean_interband_ε2_from_800_to_2500_nm": 34}, "structure": {"cell": {"a": 4.855, "b": 6.875, "c": 14.617}, "sites": [["Y", "4g", 0, 0.2434, 0], ["Y", "8l", 0, 0.2528, 0.331], ["Rh", "2b", 0, 0.5, 0.5], ["Rh", "4i", 0, 0, 0.1671], ["Rh", "4j", 0.5, 0, 0.3344], ["Zn", "2c", 0.5, 0.5, 0]], "relaxed_in": "r²SCAN", "starting_structure": "a calculated one from the Alexandria database"}, "ground_state": {"method": "r²SCAN", "program": "dft", "energy_above_hull_meV_per_atom": 20, "magnetic_order": "none"}, "notes_on_the_results": {"notes": ["The free electrons' plasma energy is 4.41 eV (4.5 along a, 4.3 along b and 4.4 along c). The mean ε₁ first rises through zero at 2.29 eV, but with an ε₂ of 7.9 that is too damped to count as a plasmon. The lowest zero that is sharp, or has little loss, is the plasmon at 11.37 eV.", "Up to 8 eV, the mean ε₂ of the transitions between bands has a local peak of 12 at 4.3 eV. It is already over 1 at 0.3 eV, the lowest energy that is looked at, so no onset is given. A clear window, in which it stays under 1 just above the plasmon, is looked for only where the plasmon lies under 5 eV.", "At 633 nm, depending on the polarisation, it reflects 57% along a, 55% along b and 58% along c, a contrast of 3 points.", "Between 0.5 and 5 eV, a small sphere of it in water absorbs with its most prominent peak at 2.14 eV, where its cross-section for each volume is 29 μm² per μm³ and ε is −3.1 + 7.8i for the polarisation that absorbs most. By 5 eV that cross-section has risen further, to 54. The sphere's plasmon needs ε₁ near −3.5 and a small ε₂.", "From 4.48 eV to 4.75 eV, ε₁ is negative for one polarisation and positive for another, and that is the widest of several such stretches. But to count as hyperbolic it has to be larger in size than ε₂ in both, and no such range is 0.05 eV wide. Within that stretch it comes nearest at 4.64 eV, where ε is 0.50 + 10i along a, −0.60 + 10i along b and 0.09 + 10i along c."]}, "run_times": {"this_property": ["r²SCAN single point with independent-particle optics (12 atoms, 243 k-points, 209 bands, k·p interpolation between the k-points): 3.2 min on 4 vCPUs (AMD EPYC)."]}}